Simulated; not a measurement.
{"formula": "La3FeAl3Ge2", "space_group": "P-62m", "property": "surface energy and work function", "of": {"face": "(0 0 0 1)", "terminations": ["Al3Ge2, with La3Fe at 2.19 Å beneath it as cut", "La3Fe, with Al3Ge2 at 2.19 Å beneath it as cut"]}, "method": {"name": "r²SCAN on a slab", "program": "dft", "known_error": "In our r²SCAN tests on four faces of Fe and Ni, work functions were 0.25 to 1.0 eV too low, and Fe's mean surface energy matched measurement; other magnets' are untested."}, "notes": ["The slab was started in the crystal's magnetic order, and no other was tried at the face.", "The surface stress is rough: in our test on one face of a metal, it went from 0.8 to 1.9 N/m with the mesh and the thickness.", "The moments are sizes, for each element's outermost atoms, however deep those lie. Each is within a sphere whose radius is about 0.4 of its atom's shortest bond, so a change in that bond at the face changes the value by that alone.", "The cut breaks 19.4 La–Al (3.38 to 3.52 Å), 13.0 La–Ge (3.12 Å) and 6.5 Fe–Al (2.71 Å) bonds per nm², for the two new faces together.", "The slab's two sides differ, so its energy and stress are their means, and any pair of numbers is in the order of the terminations.", "The slab is bare and stoichiometric. A learned potential (PET-OMat) chose its cut and starting positions, from which r²SCAN relaxed it, with its middle held. A reconstruction may have been missed, and no other thickness was tried.", "The remaining notes are on the crystal's structure and ground state.", "r²SCAN puts the magnetic metals Cr, Fe and Co too low in energy beside many of their compounds, so one that has been made can seem unstable, most of all where that element is among its competing phases.", "r²SCAN can give a metal moments that are too large, or that the real one lacks, and can choose the wrong order."], "caution": "Some of these results are doubtful; see the notes after them.", "structure": {"cell": {"a": 7.311, "c": 4.377}, "sites": [["La", "3f", 0.4056, 0, 0], ["Fe", "1a", 0, 0, 0], ["Al", "3g", 0.7821, 0, 0.5], ["Ge", "2d", "1/3", "2/3", 0.5]], "relaxed_in": "r²SCAN", "starting_structure": "a calculated one from the Alexandria database", "slab": {"atoms": 36, "thickness_A": 17.5, "surface_cell": {"a": 7.31, "b": 7.31, "gamma": 120.0}}}, "values": {"mean_surface_energy_J_per_m2": 1.59, "work_function_eV": [4.69, 2.92], "mean_tensile_surface_stress_averaged_over_directions_N_per_m": 1.2, "outer_atoms_move_out_from_slab_middle_A": [{"Al": -0.2, "Ge": 0.01}, {"La": 0.04, "Fe": -0.9}], "moment_within_spheres_of_topmost_atoms_μB": [{"Fe": 2.46}, {"Fe": 1.67}], "their_moment_within_spheres_in_the_crystal_μB": [{"Fe": 2.53}, {"Fe": 2.53}]}, "ground_state": {"method": "r²SCAN", "program": "dft", "energy_above_hull_meV_per_atom": 66, "magnetic_order": "antiferromagnetic"}, "notes_on_the_results": {"notes": ["Those differ slightly, which adds to the error of any difference between the runs, and can by itself fail a check."]}, "run_times": {"this_property": ["The learned potential PET-OMat, first guess at the structure, which DFT may not use (18 atoms): 7 s on 4 vCPUs (AMD EPYC).", "The learned potential PET-OMat, screening and relaxations of candidate slabs, 4 runs: from 37 s (at most 96 atoms, 1 face) to 2.1 min (at most 146 atoms, 3 faces) on 16 vCPUs (AMD EPYC), summing to 5.5 min.", "r²SCAN relaxation in a fixed cell, 2 runs (spin-polarised, cell with vacuum): 3.0 min (36 atoms, 25 k-points, 8 steps) and 3.9 min (54 atoms, 15 k-points, 7 steps) on 16 vCPUs (Intel Xeon).", "r²SCAN single point, 5 runs (spin-polarised): from 1.9 min (18 atoms, 8×8×8 k-mesh) to 9.9 min (18 atoms, 616 k-points) on 16 vCPUs (Intel Xeon), summing to 26 min.", "r²SCAN relaxation in a fixed cell (36 atoms, 25 k-points, spin-polarised, cell with vacuum, 7 steps): 9.7 min on 16 vCPUs (Intel Xeon).", "r²SCAN single point (36 atoms, 64 k-points, spin-polarised, cell with vacuum): 6.6 min on 16 vCPUs (Intel Xeon).", "Together these used 15 vCPU-hours.", "These runs were for 3 cuts of its faces together."]}}